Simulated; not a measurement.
{"formula": "Ag2CuP2O7", "space_group": "C2/c", "property": "a calculation that gave no result", "of": {"calculation": "magnetocrystalline anisotropy", "settings": {"functional": "r2SCAN", "self-consistent": false}}, "method": {"name": "magnetocrystalline anisotropy, for the crystal as relaxed in r²SCAN+U (U = 3 eV on Cu)", "program": "dft"}, "notes": ["The remaining notes are on the crystal's structure and ground state.", "In our tests on ten oxides and oxychlorides of divalent Cu, the gap in r²SCAN with a U missed measured ones by 0.4 eV on average, and was from 1.0 too narrow to 0.4 too wide.", "r²SCAN+U can choose the wrong magnetic order, or give one to a crystal that really has none.", "Where Cu is beyond divalent, the gap and the moments can be false: r²SCAN with a U gave both to LaCuO₃, whose films are paramagnetic metals (Wang et al., arXiv:2504.07369, 2025)."], "structure": {"cell": {"a": 16.059, "b": 5.428, "c": 8.526, "beta": 119.72}, "sites": [["Ag", "8f", 0.2356, 0.1609, 0.2857], ["Cu", "4a", 0, 0, 0], ["P", "8f", 0.1009, 0.3427, 0.8458], ["O", "4e", 0, 0.5091, 0.25], ["O", "8f", 0.1007, 0.1883, -0.0037], ["O", "8f", 0.1016, 0.1826, 0.6982], ["O", "8f", 0.1802, 0.4703, 0.4191]], "relaxed_in": "r²SCAN+U (U = 3 eV on Cu)", "starting_structure": "a calculated one from the Materials Project"}, "ground_state": {"method": "r²SCAN+U", "program": "dft", "energy_above_hull_meV_per_atom": 0, "magnetic_order": "antiferromagnetic"}, "notes_on_the_results": {"notes": ["The anisotropy is not settled, since second variation couldn't be solved, and self-consistent runs alone aren't made for an order of so low a symmetry. The finest k-mesh has 36 points, with a smearing of 0.05 eV."]}, "run_times": {"this_calculation": ["r²SCAN single point with force-theorem magnetic anisotropy, stopped by an error (24 atoms, 36 k-points, spin-polarised): 53 s on 16 vCPUs (AMD EPYC).", "r²SCAN single point (24 atoms, 36 k-points, spin-polarised): 21 s on 16 vCPUs (AMD EPYC).", "pymatgen, Ewald sums of magnetic dipoles: 1 s on 4 vCPUs (AMD EPYC).", "Together these used 20 vCPU-minutes."]}}